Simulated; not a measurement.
{"formula": "BaMnRhAs2", "space_group": "I-4m2", "property": "electric field gradients and quadrupole couplings", "method": {"name": "r²SCAN", "program": "dft", "known_error": "In our tests on 74 crystals, none a known magnet or with a U, 83 quadrupole couplings lay typically 10% from the measured ones, but small ones can be far off, and in four salts with nearly degenerate d orbitals Fe's Mössbauer splittings were mostly 1.6 to 3 times too large."}, "notes": ["The gradients are for atoms at rest. Vzz is the tensor's principal value of largest size. A coupling is the size of eQVzz/h, for the isotope's tabulated quadrupole moment Q (Stone, IAEA, INDC(NDS)-0833, 2021).", "The remaining notes are on the crystal's structure and ground state.", "r²SCAN can give a metal moments that are too large, or that the real one lacks, and can choose the wrong order."], "caution": "Some of these results are doubtful; see the notes after them.", "values": {"sites": {"Ba": {"Vzz_1e21_V_per_m2": -5.57, "asymmetry": 0.22, "isotope": "137Ba", "quadrupole_coupling_size_MHz": 31.8, "highest_NQR_line_MHz": 16.0}, "Mn": {"Vzz_1e21_V_per_m2": 1.82, "asymmetry": 0.25, "isotope": "55Mn", "quadrupole_coupling_size_MHz": 14.5, "highest_NQR_line_MHz": 4.31}, "Rh": {"Vzz_1e21_V_per_m2": 3.4, "asymmetry": 0.38}, "As": {"Vzz_1e21_V_per_m2": -9.88, "asymmetry": 0.56, "Vzz_axis": "at right angles to c", "isotope": "75As", "quadrupole_coupling_size_MHz": 74.3, "highest_NQR_line_MHz": 39.1}}}, "structure": {"cell": {"a": 4.103, "c": 12.96}, "sites": [["Ba", "2a", 0, 0, 0], ["Mn", "2c", 0, 0.5, 0.25], ["Rh", "2d", 0, 0.5, 0.75], ["As", "4e", 0, 0, 0.3577]], "relaxed_in": "r²SCAN", "starting_structure": "a calculated one from the Open Quantum Materials Database"}, "ground_state": {"method": "r²SCAN", "program": "dft", "energy_above_hull_meV_per_atom": 79, "magnetic_order": "antiferromagnetic"}, "notes_on_the_results": {"notes": ["By Löwdin's projections, As's p orbital along the axis of Vzz holds 1.38 electrons, and the two across it 1.23 each on average. These counts move charge from anions to cations, so they compare only between sites with like neighbours, and to about 0.03 electron. In our tests an imbalance of under 0.2 electron followed the gradient poorly.", "At Ba, Mn and Rh, a coarser mesh of k-points may change the gradient by up to a quarter, or by 0.04 × 10²¹ V/m² where it is small.", "The gradients are those of the magnetic state, whose order, uneven filling of the orbitals or slight distortion can give a site a gradient or an asymmetry that the structure's symmetry forbids. Where it makes a site's atoms differ, the largest is given. Vzz runs from −9.88 to −7.18 at As. An NQR line leaves out the hyperfine field of that order, which would split it.", "The remaining notes are on the crystal's structure and ground state.", "In its magnetic order, a distortion strains the crystal by up to 0.4% and shifts atoms by up to 0.02 Å, which is averaged out in the structure that is given."]}, "run_times": {"this_property": ["r²SCAN single point with electric field gradients, 2 runs (10 atoms, spin-polarised): 89 s (972 k-points) and 2.5 min (1,920 k-points) on 16 vCPUs (AMD EPYC).", "r²SCAN single point (10 atoms, 432 k-points, spin-polarised): 57 s on 16 vCPUs (AMD EPYC).", "Together these used 78 vCPU-minutes."]}}